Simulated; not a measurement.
{"formula": "C7H8N2O3S", "space_group": "P-1", "property": "Bader charges", "method": {"name": "r²SCAN+rVV10, with Bader's analysis of the density", "program": "our DFT code", "known_error": "In our tests on over 100 crystals, our DFT code's and VASP's mean charges of an element differed by 0.01 e in the median, and by about 0.3 e at most, in perchlorates, where our DFT code's match a calculation with all the electrons."}, "notes": ["Sites are numbered by element in the order of the structure's list, and are given only where an element's atoms differ by 0.05 e or more.", "A Bader charge is not an oxidation state: in a salt it's usually smaller, and in an alloy it also counts how the atoms share the space.", "Our own script averages the atoms' charges, and gives any maximum of the density on a bond between two like atoms of a non-metal or metalloid to those atoms.", "The remaining notes are on the crystal's structure and ground state.", "In a crystal of molecules, the gap in r²SCAN+rVV10 was typically 35 to 45% narrower than by G₀W₀ in our tests."], "structure": {"cell": {"a": 3.962, "b": 9.544, "c": 10.401, "alpha": 90.64, "beta": 93.66, "gamma": 91.54}, "sites": [["C", "2i", 0.0308, 0.2295, 0.4205], ["C", "2i", 0.1762, 0.8972, 0.628], ["C", "2i", 0.1885, 0.5767, 0.6948], ["C", "2i", 0.3158, 0.1975, 0.9661], ["C", "2i", 0.3633, 0.3513, 0.7817], ["C", "2i", 0.3594, 0.4441, 0.6855], ["C", "2i", 0.4787, 0.791, 0.2277], ["H", "2i", 0.0113, 0.9867, 0.6334], ["H", "2i", 0.1155, 0.2194, 0.5214], ["H", "2i", 0.1221, 0.2068, 0.1402], ["H", "2i", 0.2488, 0.249, 0.3642], ["H", "2i", 0.2927, 0.8812, 0.7244], ["H", "2i", 0.3218, 0.0462, 0.1012], ["H", "2i", 0.3735, 0.923, 0.5633], ["H", "2i", 0.4768, 0.4167, 0.5976], ["O", "2i", 0.0726, 0.6209, 0.7936], ["O", "2i", 0.1649, 0.6432, 0.5825], ["O", "2i", 0.3321, 0.8271, 0.3217], ["N", "2i", 0.2427, 0.1458, 0.0778], ["N", "2i", 0.4794, 0.1295, 0.8793], ["S", "2i", 0.1892, 0.3704, 0.9282]], "relaxed_in": "r²SCAN+rVV10", "starting_structure": "a measured one from the Crystallography Open Database"}, "values": {"mean_charges_e": {"C": 0.64, "H": 0.17, "O": -1.2, "N": -1.32, "S": 0.33}, "charges_of_unlike_sites_e": {"C1": 0.41, "C2": -0.03, "C3": 1.61, "C4": 1.17, "C5": -0.25, "C6": 0.05, "C7": 1.54, "H1": 0.07, "H2": 0.08, "H3": 0.5, "H4": 0.04, "H5": 0.01, "H6": 0.53, "H7": 0.04, "H8": 0.13, "O1": -1.24, "O2": -1.14, "O3": -1.21}, "mean_basin_volumes_Å3": {"C": 7.8, "H": 4.9, "O": 15.8, "N": 16.3, "S": 22.0}}, "ground_state": {"method": "r²SCAN+rVV10", "program": "our DFT code", "energy_above_hull_meV_per_atom": 206, "magnetic_order": "none"}, "run_times": {"this_property": ["Our DFT code, r²SCAN+rVV10 single point with Bader charges (42 atoms, 96 k-points): 34 s on 16 vCPUs (Intel Xeon)."]}}